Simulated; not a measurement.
{"formula": "C30H28F4N12O6", "space_group": "P-1", "property": "spin–orbit splittings at the band edges", "method": {"name": "r²SCAN with spin–orbit coupling", "program": "dft", "known_error": "In our tests on 11 semiconductors with no atom heavier than tellurium, r²SCAN's split-off energies were typically 5% under the measured ones (in Carrier and Wei, arXiv:cond-mat/0403409), while its gaps are usually too narrow, and its spin splittings have had only one test against measurement (Sakano et al., arXiv:1205.3005)."}, "notes": ["The bands, and so the gap, were made self-consistent with spin–orbit coupling, with no atom moved.", "The crystal has an inversion, which with time reversal keeps every level twofold, so no band's spins are split.", "Coordinates of k are in the reciprocal axes of the conventional cell.", "The remaining notes are on the crystal's structure and ground state.", "In a crystal of molecules, the gap in r²SCAN+rVV10 was typically 35 to 45% narrower than by G₀W₀ in our tests."], "values": {"r²SCAN_gap_without_the_coupling_eV": 3.02, "r²SCAN_gap_with_the_coupling_eV": 3.02, "valence_top_at": "zone-boundary point k = (0, 0.5, 0.5)", "conduction_bottom_at": "zone-boundary point k = (0.5, 0, 0)", "valence_spin_splitting_meV": 0, "valence_spin_splitting_coefficient_α_eV_Å": 0, "conduction_spin_splitting_meV": 0, "conduction_spin_splitting_coefficient_α_eV_Å": 0}, "structure": {"cell": {"a": 8.339, "b": 9.754, "c": 10.403, "alpha": 76.1, "beta": 86.17, "gamma": 75.84}, "sites": [["C", "2i", 0.0068, 0.1316, 0.1236], ["C", "2i", 0.0429, 0.6502, 0.6298], ["C", "2i", 0.0804, 0.5467, 0.7482], ["C", "2i", 0.1187, 0.193, 0.8932], ["C", "2i", 0.1226, 0.6184, 0.5161], ["C", "2i", 0.1916, 0.9429, 0.197], ["C", "2i", 0.1942, 0.4135, 0.755], ["C", "2i", 0.2258, 0.303, 0.8876], ["C", "2i", 0.2374, 0.4896, 0.5164], ["C", "2i", 0.2679, 0.3891, 0.636], ["C", "2i", 0.3033, 0.9776, 0.6008], ["C", "2i", 0.3303, 0.5458, 0.1552], ["C", "2i", 0.4022, 0.6817, 0.9833], ["C", "2i", 0.4072, 0.2174, 0.9109], ["C", "2i", 0.4207, 0.005, 0.4896], ["H", "2i", 0.0449, 0.2465, 0.3751], ["H", "2i", -0.0074, 0.2531, 0.866], ["H", "2i", 0.0194, 0.5692, 0.8387], ["H", "2i", 0.0987, 0.7771, 0.8894], ["H", "2i", 0.0703, 0.9887, 0.6359], ["H", "2i", 0.1667, 0.122, 0.8258], ["H", "2i", 0.217, 0.4563, 0.9838], ["H", "2i", 0.2617, 0.8472, 0.2631], ["H", "2i", 0.2692, 0.4688, 0.2189], ["H", "2i", 0.3024, 0.4673, 0.4276], ["H", "2i", 0.3729, 0.035, 0.3897], ["H", "2i", 0.4149, 0.1436, 0.0083], ["H", "2i", 0.4143, 0.7455, 0.8842], ["H", "2i", 0.4499, 0.153, 0.8379], ["O", "2i", 0.151, 0.0029, 0.558], ["O", "2i", 0.1708, 0.3701, 0.9933], ["O", "2i", 0.3432, 0.9375, 0.7174], ["N", "2i", 0.0525, 0.0313, 0.2338], ["N", "2i", 0.1125, 0.1035, 0.0255], ["N", "2i", 0.2327, 0.9825, 0.0712], ["N", "2i", 0.305, 0.5899, 0.0225], ["N", "2i", 0.4354, 0.6044, 0.1998], ["N", "2i", 0.4808, 0.6909, 0.0878], ["F", "2i", 0.0861, 0.7151, 0.3994], ["F", "2i", 0.3747, 0.2614, 0.6331]], "relaxed_in": "r²SCAN+rVV10", "starting_structure": "a measured one from the Crystallography Open Database"}, "ground_state": {"method": "r²SCAN+rVV10", "program": "dft", "energy_above_hull_meV_per_atom": 298, "magnetic_order": "none"}, "notes_on_the_results": {"notes": ["Without the coupling, neither edge is a threefold level that lies clear of the other bands, so no split-off energy is given."]}, "run_times": {"this_property": ["r²SCAN single point, 2 runs (80 atoms): 7 s (12 k-points) and 29 s (60 k-points) on 16 vCPUs (Intel Xeon).", "r²SCAN single point with band energies, 2 runs (80 atoms, 12 k-points): 15 s (bands at 45 k-points) and 90 s (bands at 96 k-points) on 16 vCPUs.", "r²SCAN+SOC single point with band energies (80 atoms, 12 k-points, with a search for the band edges over many further k-points): 2.2 min on 16 vCPUs (Intel Xeon).", "Together these used 73 vCPU-minutes."]}}